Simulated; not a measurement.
{"formula": "LaRhAu", "space_group": "P2_1/c", "property": "relaxed structure and formation energy", "method": {"name": "r²SCAN", "program": "dft", "known_error": "On alloys and other crystals with few anions or none in our tests, it missed measured formation enthalpies by 0.05 eV per atom and volumes by 1.5% on average. Its competing phases and elements may have used any of our builds. Put on one zero, their energies agreed within 0.13 meV per atom in nine of ten, but about one magnetic run in fifty ended in another state."}, "notes": ["A learned potential took the relaxation's first steps, and DFT finished it. No distortion of lower symmetry was looked for, except any that an order of spins or orbitals brings, so the crystal may be unstable against one.", "The values with spin–orbit coupling rest on a further run, with no atom moved. All the others leave it out.", "The hull is built from a list of measured and predicted phases of these elements, in the same method. Most of those were relaxed by a learned potential and then loosely by DFT, which in a few left the potential's cell as it was.", "In our tests the cohesive energies of 22 transition metals missed by 0.4 eV per atom on average, and a compound carries its elements' errors in proportion.", "The states at the Fermi level are averaged over about 0.1 eV.", "The formation energy is relative to double hcp La, fcc Rh and fcc Au.", "Our list of phases has no other structure of this formula, so none was compared."], "values": {"formation_energy_eV_per_atom": -0.745, "energy_above_hull_meV_per_atom": 63, "cohesive_energy_eV_per_atom": 5.01, "band_gap_eV": 0.0, "states_at_fermi_level_per_eV_per_atom": 0.4, "unenhanced_sommerfeld_coefficient_mJ_per_K2_per_mol_of_atoms": 0.94, "density_g_per_cm3": 11.06, "volume_Å3_per_atom": 21.96, "magnetic_order": "none", "formation_energy_with_spin_orbit_eV_per_atom": -0.747, "band_gap_with_spin_orbit_eV": 0.0, "states_at_fermi_level_with_spin_orbit_per_eV_per_atom": 0.41, "dimensions_of_bonding": 3, "is_polar": false, "nearest_neighbours_Å": {"La–Rh": 2.64, "Rh–Au": 2.76}, "neighbours": {"La": "5 Rh (1 at 2.64 and 4 at 3.00 to 3.33 Å), 5 Au at 3.21 to 3.37 Å and 3 La (1 at 3.78 and 2 at 3.79 Å)", "Rh": "5 La (1 at 2.64 and 4 at 3.00 to 3.33 Å), 1 Rh at 2.67 Å and 3 Au (1 at 2.76, 1 at 2.80 and 1 at 2.87 Å)", "Au": "3 Rh (1 at 2.76, 1 at 2.80 and 1 at 2.87 Å), 3 Au (1 at 2.97 and 2 at 3.02 Å) and 5 La at 3.21 to 3.37 Å"}, "lowest_mixture_of_other_formulas": [{"formula": "LaRh2", "space_group": "Fd-3m", "share_of_atoms": 0.5, "formation_energy_eV_per_atom": -0.731, "structure_is_from": "the Materials Project"}, {"formula": "LaAu2", "space_group": "P6/mmm", "share_of_atoms": 0.5, "formation_energy_eV_per_atom": -0.885, "structure_is_by_analogy": true}], "energy_above_that_mixture_meV_per_atom": 63}, "structure": {"cell": {"a": 6.74, "b": 5.28, "c": 7.854, "beta": 109.46}, "sites": [["La", "4e", 0.1923, 0.0878, 0.3812], ["Rh", "4e", 0.1713, 0.6421, 0.5262], ["Au", "4e", 0.4337, 0.5779, 0.3076]], "relaxed_in": "r²SCAN", "before_relaxation": {"source": "a calculated one from the Alexandria database", "space_group": "P2_1/c", "cell": {"a": 6.769, "b": 5.362, "c": 7.833, "beta": 109.55}, "sites": [["La", "4e", 0.192, 0.0947, 0.3787], ["Rh", "4e", 0.1699, 0.6401, 0.5245], ["Au", "4e", 0.4326, 0.5811, 0.3061]]}}, "notes_on_the_results": {"notes": ["No lower state came from starting with parallel spins."]}, "run_times": {"relaxation_and_ground_state": ["The learned potential PET-MAD, first guess at the structure, which DFT may not use (12 atoms): 19 s on 4 vCPUs (AMD EPYC).", "r²SCAN single point, 2 runs (12 atoms): 30 s (36 k-points, spin-polarised) and 33 s (120 k-points, light settings) on 4 vCPUs (Intel Xeon).", "r²SCAN single point, 3 runs (12 atoms): from 15 s (120 k-points, spin-polarised, light settings) to 21 s (336 k-points) on 16 vCPUs (Intel Xeon), summing to 52 s.", "r²SCAN relaxation (12 atoms, 150 k-points, 8 steps): 23 s on 16 vCPUs (AMD EPYC).", "r²SCAN single point with band energies (12 atoms, 180 k-points, bands at 264 k-points): 25 s on 16 vCPUs (AMD EPYC).", "r²SCAN single point with density of states (12 atoms, 72 k-points, 576-point k-mesh for the density of states): 16 s on 16 vCPUs (Intel Xeon).", "r²SCAN+SOC single point with density of states (12 atoms, 72 k-points, 576-point k-mesh for the density of states): 1.7 min on 16 vCPUs (Intel Xeon).", "Together these used 63 vCPU-minutes."]}}